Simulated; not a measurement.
{"formula": "Ag2GeTeS2", "space_group": "Imm2", "property": "Seebeck coefficient against doping and temperature", "of": {"carriers": "holes"}, "method": {"name": "Boltzmann equation at a constant relaxation time, on HSE06's bands with spin–orbit coupling, as our own script fitted them to its levels and r²SCAN's", "program": "The DFT code and BoltzTraP2 26.3.1", "known_error": "In our tests on 16 doped crystals with gaps under 1 eV in r²SCAN, it missed 66 measured coefficients by 20 μV/K in the median, and nine in ten by under 70."}, "notes": ["BoltzTraP2 interpolated the bands from 300 k-points that symmetry leaves distinct, and misses further points near the edges by about 2 meV.", "Each mass is that of one parabolic band with as many holes and the same conductivity or Seebeck coefficient. Those are of the holes alone, and count the undoped crystal's own among them.", "While one sign of carrier conducts, the coefficient depends on how the relaxation time changes with energy, and not on its length. The second set of values has scattering in proportion to the density of states, which in doped crystals missed measurements by more, nearly always falling short, and sometimes had the wrong sign.", "Doping only moves the Fermi level in the static crystal's bands, which is crude at 10²¹ per cm³. Phonon drag and polarons are left out, and whether the crystal can be so doped or so heated isn't calculated.", "The remaining notes are on the crystal's structure and ground state.", "r²SCAN+rVV10 puts Cu's and Ag's filled d levels too high, so such a compound's gap is typically 0.6 to 1.1 eV too narrow, and can close."], "caution": "Some of these results are doubtful; see the notes after them.", "structure": {"cell": {"a": 4.113, "b": 11.938, "c": 6.065}, "sites": [["Ag", "4d", 0, 0.3204, 0], ["Ge", "2a", 0, 0, 0.0779], ["Te", "2b", 0, 0.5, 0.3006], ["S", "4d", 0, 0.1577, 0.2643]], "relaxed_in": "r²SCAN+rVV10", "starting_structure": "a calculated one, made by putting other elements into a structure from the Materials Project or the Crystallography Open Database and relaxing it with the learned potential PET-OMat"}, "values": {"net_doping_per_cm3": [1e+18, 1e+19, 1e+20, 1e+21], "seebeck_coefficient_microvolt_per_K": {"300 K": [426, 234, 92, 30], "600 K": [535, 340, 165, 65], "900 K": [568, 410, 226, 100]}, "seebeck_coefficient_with_scattering_by_density_of_states_microvolt_per_K": {"300 K": [361, 171, 35, 2], "600 K": [457, 262, 88, 0], "900 K": [407, 322, 138, 12]}, "seebeck_coefficient_by_axis_microvolt_per_K": {"a": {"300 K": [422, 230, 87, 24], "600 K": [527, 331, 156, 54], "900 K": [553, 398, 213, 87]}, "b": {"300 K": [425, 234, 83, 77], "600 K": [527, 332, 156, 168], "900 K": [545, 450, 279, 237]}, "c": {"300 K": [438, 248, 107, 38], "600 K": [559, 364, 188, 72], "900 K": [606, 434, 247, 101]}}, "conductivity_over_relaxation_time_1e18_per_ohm_m_s": {"300 K": [0.076, 0.73, 5.6, 26], "600 K": [0.056, 0.55, 4.7, 25], "900 K": [0.044, 0.42, 3.8, 24]}, "conductivity_over_relaxation_time_by_axis_1e18_per_ohm_m_s": {"a": {"300 K": [0.17, 1.6, 12, 46], "600 K": [0.12, 1.2, 9.6, 45], "900 K": [0.09, 0.85, 7.6, 42]}, "b": {"300 K": [0.0082, 0.079, 0.6, 2.1], "600 K": [0.0058, 0.056, 0.46, 2.9], "900 K": [0.005, 0.045, 0.41, 4.0]}, "c": {"300 K": [0.05, 0.48, 4.3, 29], "600 K": [0.042, 0.42, 3.9, 28], "900 K": [0.037, 0.36, 3.4, 26]}}, "undoped_seebeck_coefficient_microvolt_per_K": {"600 K": -345, "900 K": -287}, "undoped_seebeck_coefficient_with_scattering_by_density_of_states_microvolt_per_K": {"600 K": -713, "900 K": -459}, "undoped_seebeck_coefficient_by_axis_microvolt_per_K": {"a": {"600 K": -308, "900 K": -328}, "b": {"600 K": -736, "900 K": -487}, "c": {"600 K": -285, "900 K": -78}}, "undoped_conductivity_over_relaxation_time_1e18_per_ohm_m_s": {"600 K": 0.00031, "900 K": 0.015}, "undoped_conductivity_over_relaxation_time_by_axis_1e18_per_ohm_m_s": {"a": {"600 K": 0.00061, "900 K": 0.032}, "b": {"600 K": 9.3e-05, "900 K": 0.0035}, "c": {"600 K": 0.00023, "900 K": 0.0095}}, "undoped_carriers_of_each_sign_per_cm3": {"600 K": 1800000000000000.0, "900 K": 1.1e+17}, "fermi_level_below_the_valence_band_top_eV": {"300 K": [-0.06, 0.0, 0.1, 0.33], "600 K": [-0.2, -0.07, 0.07, 0.31], "900 K": [-0.36, -0.18, 0.01, 0.29]}, "conductivity_mass_in_electron_masses": {"300 K": [0.37, 0.39, 0.51, 1.1], "600 K": [0.51, 0.52, 0.6, 1.1], "900 K": [0.66, 0.67, 0.74, 1.2]}, "seebeck_mass_in_electron_masses": {"300 K": [0.59, 0.6, 0.7, 1.0], "600 K": [0.69, 0.7, 0.76, 1.1], "900 K": [0.81, 0.81, 0.86, 1.2]}, "highest_power_factor_over_relaxation_time_1e10_W_per_m_K2_s": {"300 K": 5.0, "600 K": 13, "900 K": 24}, "doping_at_that_power_factor_per_cm3": {"300 K": 4e+19, "600 K": 1e+20, "900 K": 1e+21}, "seebeck_coefficient_at_that_power_factor_microvolt_per_K": {"300 K": 134, "600 K": 146, "900 K": 100}, "gap_of_these_bands_eV": 0.97}, "ground_state": {"method": "r²SCAN+rVV10", "program": "dft", "energy_above_hull_meV_per_atom": 37, "magnetic_order": "none"}, "notes_on_the_results": {"notes": ["The bands are r²SCAN's, corrected by a fit to HSE06's own levels at 50 k-points. Near the edges the fit misses a point that is left out of it by about 4 meV, on average.", "The bands have a gap of 0.97 eV, against a gap of 0.42 eV in r²SCAN with spin–orbit coupling. HSE06 was made self-consistent on a thin k-mesh, which can widen a narrow gap by about 0.05 eV.", "Within 0.3 eV of their top, the valence bands have maxima at Γ (one valley).", "The undoped crystal's own electrons and holes change the coefficient by 10 μV/K or more up to 10¹⁸ per cm³ at 900 K, and the second set's often at heavier doping and lower temperature too. Those values hang on the gap, and on giving electrons and holes the same relaxation time.", "The undoped values hang on the gap, and the coefficient above all on the assumption that electrons and holes have the same relaxation time. At 600 K they hold only for a perfect crystal, since a real one's defects can outnumber so few carriers. At 300 K the gap is too wide for the sums to give them.", "The values without an axis are for grains of all orientations side by side. It can conduct under 5% as well along b as it does at best, so the coefficient there is of little use, and a few carriers of the other sign can set it.", "The highest power factor is sought among the dopings of 10¹⁷ to 10²¹ per cm³ that give the coefficient the carriers' own sign, and leave the Fermi level within 0.5 eV of the gap. At 900 K it is still rising at one of those limits."]}, "run_times": {"this_property": ["r²SCAN single point, 2 runs (6 atoms): 9 s (64 k-points) and 15 s (240 k-points) on 4 vCPUs (AMD EPYC).", "r²SCAN single point with band energies, 2 runs (6 atoms, 144 k-points): 9 s (bands at 4 k-points) and 29 s (bands at 162 k-points) on 4 vCPUs (AMD EPYC).", "r²SCAN+SOC single point with band energies, 4 runs (6 atoms, 128 k-points): from 18 s (bands at 51 k-points) to 31 s (bands at 89 k-points) on 16 vCPUs (AMD EPYC), summing to 95 s.", "r²SCAN+SOC single point with band energies, 2 runs (6 atoms, 128 k-points): 30 s (bands at 5 k-points) and 31 s (bands at 12 k-points) on 4 vCPUs (AMD EPYC).", "Gaussian-process model of a hybrid's correction to the bands, 3 runs: 3 s each on 4 vCPUs (AMD EPYC), summing to 9 s.", "HSE06+SOC single point with band energies, 2 runs (6 atoms, 36 k-points, light settings): 2.1 min (bands at 21 k-points) and 2.1 min (bands at 17 k-points) on 16 vCPUs (AMD EPYC).", "BoltzTraP2, band interpolation and Boltzmann transport (6 atoms, 8 bands, 300 irreducible k-points): 22 s on 4 vCPUs (AMD EPYC).", "BoltzTraP2, band interpolation and search for valleys (6 atoms, 8 bands, 300 irreducible k-points): 19 s on 4 vCPUs (AMD EPYC).", "Together these used 1.7 vCPU-hours."]}}